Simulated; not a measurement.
{"formula": "BaBiSbO6", "space_group": "P-31c", "property": "point defect", "of": {"defect": "Sb on Bi's site"}, "method": {"name": "HSE06 supercell at one k-point, with the atoms held where r²SCAN left them after a search in PBEsol, and corrected for its size", "program": "VASP 6.6.1, with our DFT code for the band gap and the permittivities, and pydefect 0.10.1 for the correction", "known_error": "This sort of defect wasn't checked systematically, but donors' levels deeper than 0.1 eV were 0.3 eV from measured ones on average, and anion vacancies' 0.5 eV; it binds localised holes less deeply than our study in r²SCAN, by up to 2 eV in the widest gaps."}, "notes": ["Charges from +2 to −2 were calculated, in a supercell of 54 atoms whose images lie 9.5 Å apart. There, at one mean-value k-point, away from Γ, VASP relaxed 15 defect structures with PBEsol, and then, with r²SCAN, the best at each charge that the defect held. A relaxation stops, often at its first step in the second functional, once it is predicted to gain under 4 meV more in the first or 8 meV in the second, and that gain is counted. One that runs out of steps may have up to 50 meV left. The size correction (after Kumagai and Oba) uses a static permittivity of 8.1 to 11.6 by axis.", "An electron that might trap itself beside it wasn't sought.", "The remaining notes are on the crystal's structure and ground state.", "The gap in r²SCAN is typically 20 to 30% too narrow, by our tests."], "caution": "Some of these results are doubtful; see the notes after them.", "values": {"stable_charges": null, "transition_levels": null}, "structure": {"cell": {"a": 5.469, "c": 11.574}, "sites": [["Ba", "2b", 0, 0, 0], ["Bi", "2c", "1/3", "2/3", 0.25], ["Sb", "2d", "2/3", "1/3", 0.25], ["O", "12i", 0.0149, 0.39, 0.6507]], "relaxed_in": "r²SCAN", "starting_structure": "a calculated one from the Alexandria database"}, "ground_state": {"method": "r²SCAN", "program": "our DFT code", "energy_above_hull_meV_per_atom": 3, "magnetic_order": "none"}, "notes_on_the_results": {"notes": ["VASP then ran HSE06 on three of the defect's structures and on the perfect cell, with the atoms held. Those are the states that were stable in r²SCAN or might become so, and the hybrid hasn't tested any other charge. The valence-band top is the perfect cell's highest level, moved by r²SCAN's step from its k-point to the true top, and the gap of 3.4 eV is HSE06's by our DFT code. These values leave out spin–orbit coupling, which widens the ground state's gap by 0.03 eV.", "Its levels in HSE06 aren't settled, since the study in r²SCAN, with self-interaction taken out, traps a hole on it, and the hybrid binds it less than that study does, and by under 0.6 eV if at all, on a structure from that study.", "Counting from the valence-band top, the study from r²SCAN's energies, in the same gap, has (+1/0) at 0.91 eV. That study's energy at a charge of +1 isn't plain r²SCAN's, whose self-interaction tends to spread a carrier. The trapped hole's energy is taken from its orbital, as calculated in the same structure without that carrier.", "These further numbers aren't settled. By HSE06's own states, at +1, 0 and −2, (+1/0) lies 0.38 eV above the valence-band top."]}, "run_times": {"this_property": ["Our DFT code, r²SCAN single point (18 atoms, 48 k-points): 9 s on 4 vCPUs (AMD EPYC).", "Our DFT code, HSE06 single point with band energies (18 atoms, 48 k-points, bands at 1 k-point): 61 s on 16 vCPUs (AMD EPYC).", "Our DFT code, r²SCAN single point with band energies (18 atoms, 75 k-points, bands at 4 k-points): 12 s on 4 vCPUs (AMD EPYC).", "Our DFT code, r²SCAN DFPT Γ-point phonons, permittivity and Born charges with their ground state (18 atoms, 75 k-points, further k-points of its own for the field's response): 55 s on 16 vCPUs (AMD EPYC).", "pydefect, finite-size charge corrections, 20 runs: 2 to 3 s each on 4 vCPUs, summing to 50 s.", "Its runs, timed or not, include those on the perfect crystal, and the semilocal search for the defect's structures."]}}